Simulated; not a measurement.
{"formula": "K3GdF6", "space_group": "P2_1/c", "property": "the optical frequencies, with the atoms that move in each", "method": {"name": "lattice dynamics at Γ, starting from the crystal as relaxed in rev-vdW-DF2", "program": "VASP 6.6.1", "run_in": "rev-vdW-DF2", "as_run": ["VASP calculated the vibrations at Γ from displacements in rev-vdW-DF2, for the relaxed crystal, in its magnetic order."], "in_general": "The harmonic frequencies at the zone centre of the primitive cell are calculated in the ground state's own method and magnetic order, for a metal or an insulator. They leave out the longitudinal shift, anharmonicity and the rest of the zone, so they can't show that a crystal is stable. Against 15 or more crystals' measurements, r²SCAN's and HSE06's highest frequency was typically 2 or 3% off, more if soft. Our DFT code gives the force constants, or VASP the forces on displaced atoms, from which our own scripts take them. The scripts impose the crystal's symmetry and the acoustic sum rule, and find the modes."}, "notes": ["VASP calculated the vibrations at Γ from displacements in rev-vdW-DF2, for the relaxed crystal, in its magnetic order."], "structure": {"cell": {"a": 6.347, "b": 6.624, "c": 10.928, "beta": 124.19}, "sites": [["K", "2a", 0, 0, 0], ["K", "4e", 0.2231, 0.0568, 0.7437], ["Gd", "2d", 0.5, 0, 0.5], ["F", "4e", 0.163, 0.1804, 0.4455], ["F", "4e", 0.249, 0.7277, 0.4219], ["F", "4e", 0.3986, 0.0648, 0.2728]], "relaxed_in": "rev-vdW-DF2", "starting_structure": "a calculated one from the Materials Project"}, "values": {"lowest_optical_vibration_at_Γ_in_cm⁻¹": 30, "highest_vibration_at_Γ_without_the_longitudinal_shift_in_cm⁻¹": 448}, "notes_on_the_results": {"notes": ["Optical vibrations at Γ in cm⁻¹, each with the element that has the largest share of its kinetic energy: 30 (46% F), 37 (51% F), 54 (78% F), 55 (61% F), 63 (59% Gd), 70 (83% F), 71 (35% Gd), 74 (66% K), 86 (65% F), 88 (58% K), 99 (61% F), 101 (59% F), 102 (72% K), 102 (87% K), 104 (48% F), 106 (59% K), 116 (55% K), 116 (56% F), 124 (58% K), 131 (70% F), 131 (56% K), 132 (39% K), 143 (42% K), 145 (76% K), 145 (60% K), 149 (57% K), 152 (51% K), 154 (52% K), 154 (59% F), 161 (46% K), 166 (54% F), 171 (74% K), 182 (71% F), 182 (74% F), 191 (86% F), 195 (49% F), 203 (55% F), 203 (99% F), 210 (73% F), 210 (87% F), 210 (52% F), 211 (99% F), 217 (91% F), 229 (73% F), 233 (99% F), 336 (86% F), 340 (85% F), 342 (85% F), 348 (100% F), 355 (83% F), 358 (100% F), 358 (100% F), 361 (84% F), 370 (82% F), 382 (99% F), 445 (100% F), 448 (100% F). In a polar crystal these are the transverse frequencies.", "Each element's frequency in cm⁻¹, if one of its atoms moved in every primitive cell, all in step, with the other atoms held, as a root mean square over sites and directions: K 135, Gd 167 and F 245. The root mean square of all the frequencies at Γ, with the three acoustic ones as zero, is 210 cm⁻¹."]}, "run_times": {"this_calculation": ["VASP, rev-vdW-DF2 forces in one displaced cell for Γ phonons, 30 runs (20 atoms, 24 k-points, spin-polarised): 8.6 to 13 min each on 16 vCPUs, summing to 5.0 h."]}}